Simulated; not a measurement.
{"formula": "Nb5Co", "space_group": "Cmmm", "property": "magnetic ground state among collinear orders", "method": {"name": "r²SCAN", "program": "dft", "known_error": "On metals of V to Ni other than oxides and halides in our tests, it told rightly whether a magnet has a net moment or is an antiferromagnet in 82 of 96, made strong magnets' net moments 14% too large on average, and gave moments to 13 of 22 that have no magnetic order. Its competing phases and elements may have used any of our builds. Put on one zero, their energies agreed within 0.13 meV per atom in nine of ten, but about one magnetic run in fifty ended in another state."}, "notes": ["The moments are spins alone, and a site's is that within a sphere whose radius is about 0.4 of its atom's shortest bond.", "A label such as Nb2 counts that element's sites, in the structure's order.", "The polarisation is averaged over about 0.1 eV.", "Moments that are too large can reverse the polarisation's sign, as they do in iron.", "r²SCAN puts the magnetic metals Cr, Fe and Co too low in energy beside many of their compounds, so one that has been made can seem unstable, most of all where that element is among its competing phases.", "In our tests r²SCAN made most magnetic metals' net moments too large, a few by over half. A weak moment can be several times too large, and even a large one may not be real."], "caution": "Some of these results are doubtful; see the notes after them.", "structure": {"cell": {"a": 4.578, "b": 13.542, "c": 3.262}, "sites": [["Nb", "2a", 0, 0, 0], ["Nb", "4i", 0, 0.3396, 0], ["Nb", "4j", 0, 0.1641, 0.5], ["Co", "2c", 0.5, 0, 0.5]], "relaxed_in": "r²SCAN", "starting_structure": "a calculated one from the Alexandria database"}, "values": {"magnetic_order": "ferromagnetic", "kind_of_order_is_decided_in_this_method": true, "net_moment_μB_per_formula_unit": 0.84, "magnetisation_T": 0.097, "site_moments_μB": {"Nb2": -0.1, "Nb3": -0.05, "Co": 1.54}, "spin_polarisation_at_fermi_level_percent": 16, "list_of_orders": [{"order": "parallel spins", "energy_meV_per_magnetic_atom": 0}, {"order": "spins opposed in none of the Co–Co pairs at 3.27 Å, none at 4.58 Å and all at 7.13 Å", "energy_meV_per_magnetic_atom": 13.2}, {"order": "spins opposed in half of the Co–Co pairs at 3.27 Å, none at 4.58 Å and none at 7.13 Å", "energy_meV_per_magnetic_atom": 16.5}, {"order": "spins opposed in half of the Co–Co pairs at 3.27 Å, all at 4.58 Å and half at 7.13 Å", "energy_meV_per_magnetic_atom": 25}, {"order": "spins opposed in all of the Co–Co pairs at 3.27 Å, all at 4.58 Å and half at 7.13 Å", "energy_meV_per_magnetic_atom": 65}]}, "ground_state": {"method": "r²SCAN", "program": "dft", "energy_above_hull_meV_per_atom": 49}, "notes_on_the_results": {"notes": ["By their coarse meshes of k-points, the list's energies can be several meV off.", "This is the lowest state found from nine collinear starts. The list's distances and energies, per Co, are from rougher runs with fewer k-points, on the structure relaxed from parallel spins. With the two compared states relaxed and with the full k-points, the best other state of short period lies 16.6 meV per Co higher. An order that turns over less often, as with two layers up and two down, or unevenly, as with one spin in four, lies closer to parallel spins, at +14.8 meV per Co with the full k-points, but isn't counted as the best other state. The list leaves out further states, from +52 up.", "By our own fit to the orders' energies, the couplings compete. So a non-collinear order, which this search leaves out, is likely to be lower."]}}